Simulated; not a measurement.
{"formula": "Fr2TlFeF6", "space_group": "Fm-3m", "property": "magnetic ground state among collinear orders", "method": {"name": "r²SCAN+U (U = 2.5 eV on Fe)", "program": "dft", "known_error": "On oxides and halides with a U in our tests, it told rightly whether a magnet has a net moment or is an antiferromagnet in 158 of 184, missed measured ordered moments by 0.3 μB on average, and gave an order to 10 of 11 that really have none."}, "notes": ["The moments are spins alone, and a site's is that within a sphere whose radius is about 0.4 of its atom's shortest bond.", "The values with spin–orbit coupling rest on a further run, with no atom moved and the spins started along c. All the others leave it out.", "Nearly all the compounds of Fr from which the hull is built are copies of like elements' compounds, so a missing competing phase is likelier than usual.", "In our tests on five chlorides and bromides, the gap in r²SCAN with a U was up to 1.5 eV too narrow. We have tested no fluoride, whose gap may be several eV too narrow."], "caution": "Some of these results are doubtful; see the notes after them.", "structure": {"cell": {"a": 9.305}, "sites": [["Fr", "8c", 0.25, 0.25, 0.25], ["Tl", "4a", 0, 0, 0], ["Fe", "4b", 0.5, 0.5, 0.5], ["F", "24e", 0.2903, 0, 0]], "relaxed_in": "r²SCAN+U (U = 2.5 eV on Fe)", "starting_structure": "a guess, made by putting other elements into another crystal's structure, with its cell estimated from like compounds, by learned potentials and a fit to DFT's volumes"}, "values": {"magnetic_order": "antiferromagnetic", "kind_of_order_is_decided_in_this_method": true, "net_moment_μB_per_formula_unit": 0.0, "site_moments_μB": {"Fe": [4.09, -4.09], "F": [0.09, -0.09]}, "with_spin_orbit": {"sizes_of_spin_moments_μB": {"Fe": 4.08}}, "without_it_on_the_same_k_points": {"sizes_of_spin_moments_μB": {"Fe": 4.09}}, "list_of_orders": [{"order": "the ground state's order (spins opposed in half of the Fe–Fe pairs at 6.58 Å)", "energy_meV_per_magnetic_atom": -2.9}, {"order": "spins opposed in 2/3 of the Fe–Fe pairs at 6.58 Å", "energy_meV_per_magnetic_atom": -0.7}, {"order": "parallel spins", "energy_meV_per_magnetic_atom": 0}, {"order": "no moments", "energy_meV_per_magnetic_atom": 3543}]}, "ground_state": {"method": "r²SCAN+U", "program": "dft", "energy_above_hull_meV_per_atom": 0}, "notes_on_the_results": {"notes": ["By their coarse meshes of k-points, the list's energies can be several meV off.", "Spins are opposed in half of the Fe–Fe pairs at 6.58 Å and in all at 9.31 Å. The spins form alternating (111) layers, 5.4 Å apart. With its spins parallel, the net moment is 5.00 μB per formula unit, which counts the spin outside the spheres too.", "This is the lowest state found from four collinear starts. The list's distances and energies, per Fe, are from rougher runs with fewer k-points, on the structure relaxed from parallel spins. With the full k-points, and relaxed only where that promised a gain, this state lies 2.9 meV per Fe below parallel spins. Relaxing this order promised next to no gain, so its structure is the one to which the parallel start relaxed. In the list, the state at +3543 is a metal."]}}